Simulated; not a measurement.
{"formula": "BaGd2CuO5", "space_group": "Pnma", "property": "a calculation that gave no result", "of": "the electronic and static permittivities, Born charges and optical vibrations at Γ", "method": {"name": "the dielectric response, starting from the crystal as relaxed in r²SCAN+D4", "program": "our DFT code", "in_general": "Perturbation theory gives the electronic permittivity and, except in most magnets, the Born charges. Where it can't take the ground state's functional, another stands in. Harmonic vibrations give the ions' part. Against measurements, r²SCAN's electronic permittivity was typically 5% off (HSE06's 2%), at worst 31% high or 66% low, and the top frequency 3%. Across 120 crystals, r²SCAN's static permittivity was typically 4% off below 20, and 21% above. Our DFT code gives the electrons' response and force constants. A repeat uses VASP. Our own scripts take slopes where runs give only forces or Berry phases, impose symmetry and sum rules, find the modes, and apply Gonze and Lee's formulas."}, "notes": ["Its times may leave out other runs that it had begun."], "structure": {"cell": {"a": 12.253, "b": 5.709, "c": 7.213}, "sites": [["Ba", "4c", 0.0942, 0.25, 0.069], ["Gd", "4c", 0.2117, 0.25, 0.614], ["Gd", "4c", 0.4258, 0.25, 0.8956], ["Cu", "4c", 0.3394, 0.25, 0.2837], ["O", "4c", 0.4009, 0.25, 0.5778], ["O", "8d", 0.067, 0.5098, 0.6682], ["O", "8d", 0.2277, 0.0072, 0.3517]], "relaxed_in": "r²SCAN+D4", "starting_structure": "a calculated one from the Materials Project"}, "notes_on_the_results": {"notes": ["The electrons settled in another magnetic state."]}, "run_times": {"this_calculation": ["Our DFT code, r²SCAN+D4 single point with Berry-phase polarisation (36 atoms, 60 k-points, spin-polarised): 6.0 min on 16 vCPUs (AMD EPYC)."]}}